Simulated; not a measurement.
{"formula": "Mn3Co", "space_group": "Immm", "property": "Bader charges", "method": {"name": "r²SCAN, with Bader's analysis of the density", "program": "our DFT code", "known_error": "In our tests on over 100 crystals, our DFT code's and VASP's mean charges of an element differed by 0.01 e in the median, and by about 0.3 e at most, in perchlorates, where our DFT code's match a calculation with all the electrons."}, "notes": ["Sites are numbered by element in the order of the structure's list, and are given only where an element's atoms differ by 0.05 e or more.", "A Bader charge is not an oxidation state: in a salt it's usually smaller, and in an alloy it also counts how the atoms share the space.", "Our own script averages the atoms' charges, and gives any maximum of the density on a bond between two like atoms of a non-metal or metalloid to those atoms.", "Electrons between the atoms, as in an electride, count as an atom's unless the density has a maximum there.", "The remaining notes are on the crystal's structure and ground state.", "r²SCAN puts the magnetic metals Cr, Fe and Co too low in energy beside many of their compounds, so one that has been made can seem unstable, most of all where that element is among its competing phases.", "r²SCAN can give a metal moments that are too large, or that the real one lacks, and can choose the wrong order.", "r²SCAN's large moments on Mn made several metals' volumes over 5% too large in our tests."], "caution": "The crystal's structure or ground state is in some doubt; see the notes after the results.", "values": {"mean_charges_e": {"Mn": 0.19, "Co": -0.57}, "charges_of_unlike_sites_e": {"Mn1": 0.27, "Mn2": 0.15}, "mean_basin_volumes_Å3": {"Mn": 12.6, "Co": 14.0}}, "structure": {"cell": {"a": 3.097, "b": 4.117, "c": 8.114}, "sites": [["Mn", "2a", 0, 0, 0], ["Mn", "4j", 0.5, 0, 0.2535], ["Co", "2c", 0.5, 0.5, 0]], "relaxed_in": "r²SCAN", "starting_structure": "a calculated one from the Alexandria database"}, "ground_state": {"method": "r²SCAN", "program": "our DFT code", "energy_above_hull_meV_per_atom": 46, "magnetic_order": "antiferromagnetic"}, "notes_on_the_results": {"notes": ["The remaining notes are on the crystal's structure and ground state.", "The crystal's relaxation moved far from the starting structure.", "The crystal's relaxation began in space group Imm2 with 4 atoms in the primitive cell, and ended within 0.03 Å of the higher symmetry of space group Immm."]}, "run_times": {"this_property": ["Our DFT code, r²SCAN single point with Bader charges (8 atoms, 864 k-points, spin-polarised): 27 s on 16 vCPUs (Intel Xeon)."]}}